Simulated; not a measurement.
{"formula": "Ba2La2NiTe2O12", "space_group": "R-3", "property": "surface energy and band edges", "of": {"face": "(1 0 -1 7)", "termination": "half a plane of O, with O at 0.36 Å beneath it as cut"}, "method": {"name": "r²SCAN+U (U = 2.4 eV on Ni) on a slab", "program": "dft", "known_error": "Magnets with a gap are untested, and on ten faces of other crystals ionisation energies were on average 0.8 eV too low in r²SCAN and 0.4 eV off in HSE06, and up to 1.7 and 1.1 too low. No slab in those tests had a U."}, "notes": ["The slab was started in the crystal's magnetic order, and no other was tried at the face.", "The band edges are the crystal's own, and leave out the face's states in the gap.", "The moments are sizes, for each element's outermost atoms, however deep those lie. Each is within a sphere whose radius is about 0.4 of its atom's shortest bond, so a change in that bond at the face changes the value by that alone.", "The cut leaves half of one plane on each side, and a face that ends in a whole plane can have very different values.", "The cut breaks 14.3 Ba–O (2.70 to 3.28 Å), 7.1 La–O (2.60 to 2.73 Å), 2.4 Ni–O (2.09 Å) and 2.4 Te–O (1.97 Å) bonds per nm², for the two new faces together.", "With a U, the d or f electrons at a face may have several states, and no other was sought.", "The slab is bare and stoichiometric. A learned potential (PET-OMat) chose its cut and starting positions, from which r²SCAN+U relaxed it, with its middle held. A reconstruction may have been missed.", "The values leave out spin–orbit coupling.", "The remaining notes are on the crystal's structure and ground state.", "In our tests on oxides of divalent Mn or Ni, the gap in r²SCAN with a U was mostly too narrow, by up to 1.8 eV.", "r²SCAN+U can choose the wrong magnetic order, or give one to a crystal that really has none."], "structure": {"cell": {"a": 5.701, "c": 27.695}, "sites": [["Ba", "6c", 0, 0, 0.1361], ["La", "6c", 0, 0, 0.2896], ["Ni", "3a", 0, 0, 0], ["Te", "6c", 0, 0, 0.4147], ["O", "18f", -0.0033, 0.4607, 0.8846], ["O", "18f", 0.027, 0.5727, 0.296]], "relaxed_in": "r²SCAN+U (U = 2.4 eV on Ni)", "starting_structure": "a calculated one from the Open Quantum Materials Database", "slab": {"atoms": 228, "thickness_A": 18.5, "surface_cell": {"a": 11.4, "b": 15.04, "gamma": 100.9}}}, "values": {"surface_energy_J_per_m2": 1.0, "ionisation_energy_eV": 6.81, "electron_affinity_eV": 3.15, "gap_at_face_eV": 2.51, "filled_surface_states_above_valence_top_eV": 0.48, "empty_surface_states_below_conduction_bottom_eV": 0.67, "tensile_surface_stress_averaged_over_directions_N_per_m": 1.2, "outer_atoms_move_out_from_slab_middle_A": {"O": -0.18}, "moment_within_spheres_of_topmost_atoms_μB": {"Ni": 1.64}, "their_moment_within_spheres_in_the_crystal_μB": {"Ni": 1.71}}, "ground_state": {"method": "r²SCAN+U", "program": "dft", "energy_above_hull_meV_per_atom": 0, "magnetic_order": "antiferromagnetic"}, "notes_on_the_results": {"notes": ["A calculation of the band edges in HSE06 failed.", "Another cut of this face gives 0.92 J/m²."]}, "run_times": {"this_property": ["The learned potential PET-OMat, first guess at the structure, which DFT may not use (38 atoms): 10 s on 4 vCPUs (AMD EPYC).", "The learned potential PET-OMat, screening and relaxations of candidate slabs, 5 runs: from 8 s (at most 96 atoms) to 21 min (at most 200 atoms, 8 faces) on 16 vCPUs, summing to 33 min.", "r²SCAN+U relaxation in a fixed cell, 6 runs (spin-polarised, cell with vacuum): from 57 s (76 atoms, 6 k-points, 5 steps) to 8.1 min (152 atoms, 4 k-points, 7 steps) on 16 vCPUs (AMD EPYC), summing to 25 min.", "r²SCAN+U relaxation in a fixed cell, 2 runs (228 atoms, 4 k-points, spin-polarised, cell with vacuum): 10 min (6 steps) and 17 min (8 steps) on 32 vCPUs (AMD EPYC).", "r²SCAN+U single point, 14 runs (spin-polarised): from 20 s (38 atoms, 36 k-points) to 9.9 min (228 atoms, 4 k-points, cell with vacuum) on 16 vCPUs (AMD EPYC), summing to 38 min.", "r²SCAN+U single point (228 atoms, 4 k-points, spin-polarised, cell with vacuum): 6.0 min on 32 vCPUs (AMD EPYC).", "r²SCAN+U single point with band energies, 4 runs (spin-polarised): from 15 s (38 atoms, 12 k-points, bands at 1 k-point) to 11 min (114 atoms, 12 k-points, bands at 22 k-points, cell with vacuum) on 16 vCPUs (AMD EPYC), summing to 16 min.", "r²SCAN+U single point with band energies, 2 runs (228 atoms, 4 k-points, bands at 14 k-points, spin-polarised, cell with vacuum): 9.1 to 17 min each on 32 vCPUs (AMD EPYC).", "HSE06 single point with band energies (38 atoms, 12 k-points, bands at 3 k-points, spin-polarised): 1.9 min on 16 vCPUs (AMD EPYC).", "HSE06 single point, 2 runs (76 atoms, 6 k-points, spin-polarised, cell with vacuum): 1.7 to 2.0 h each on 32 vCPUs (AMD EPYC).", "HSE06 single point, out of memory, 2 runs (152 atoms, 2 k-points, spin-polarised, cell with vacuum): 20 to 39 s each on 16 vCPUs (AMD EPYC).", "Together these used 182 vCPU-hours.", "These runs were for 4 cuts of its faces together."]}}